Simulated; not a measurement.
{"formula": "C12H12NaO12Y", "space_group": "C222_1", "property": "one free layer's structure and bands, and the energy to peel it off the crystal", "method": {"name": "r²SCAN+rVV10, with HSE06 for the gap that is marked so", "program": "dft", "known_error": "In our tests its exfoliation energies lay within the wide scatter of measurements for three crystals and 35% under the one measurement for a fourth, the gaps of 11 monolayers were on average a fifth narrower than tunnelling spectra give on a substrate (which itself narrows them), and the ionisation energies of three dichalcogenides were within 0.15 eV of the usual values on a substrate, so that with the narrow gaps their affinities came out 0.4 to 0.6 eV too large, while wide-gap BN's ionisation energy was 1.5 eV too small. Those tests were all without HSE06."}, "notes": ["The layers touch through hydrogen atoms and may be held by hydrogen bonds, which hold none of the crystals in our tests.", "X lies along the layer's a, and Y along its b.", "The layer's values leave out spin–orbit coupling.", "The shortest contact between the crystal's layers is H–O.", "The layer was relaxed with about 14 Å of vacuum between its images, keeping its symmetry, and wasn't tested for distortions or unstable vibrations. Its cell is converged to about 0.3% by its stress, with any steps made between relaxations in fixed cells.", "The space group and the ground state are the bulk crystal's, as are the sizes of the errors in the later notes, though their warnings about the method hold for the layer too.", "The remaining notes are on the crystal's structure and ground state.", "The gap in r²SCAN+rVV10 is typically 20 to 30% too narrow, by our tests."], "caution": "Some of these results are doubtful; see the notes after them.", "values": {"exfoliation_energy_meV_per_Å2": null, "exfoliation_energy_without_relaxing_the_layer_meV_per_Å2": 245.1, "layer_band_gap_eV": null, "layer_spacing_in_the_crystal_Å": 15.15, "shortest_contact_between_layers_Å": 1.59}, "structure": {"free_layer": {"layer_group_in_its_standard_setting": "p2_12_12", "cell": {"a": 6.68, "b": 7.632, "gamma": 90.0}, "columns": ["element", "x", "y", "height_Å"], "atoms": [["Na", 0.5, 0.5, -3.171], ["Na", 0.0, 0.0, 3.171], ["Y", 0.0, 0.5, -1.63], ["Y", 0.5, 0.0, 1.63], ["H", 0.3114, 0.5685, -8.41], ["H", 0.6886, 0.4315, -8.41], ["H", 0.3138, 0.5704, -5.929], ["H", 0.6862, 0.4296, -5.929], ["H", 0.1717, 0.2381, -5.21], ["H", 0.8283, 0.7619, -5.21], ["H", 0.219, 0.0406, -5.189], ["H", 0.781, 0.9594, -5.189], ["H", 0.1144, 0.1592, -3.075], ["H", 0.8856, 0.8408, -3.075], ["H", 0.2266, 0.9923, -1.356], ["H", 0.7734, 0.0077, -1.356], ["H", 0.2734, 0.4923, 1.356], ["H", 0.7266, 0.5077, 1.356], ["H", 0.3856, 0.6592, 3.075], ["H", 0.6144, 0.3408, 3.075], ["H", 0.281, 0.5406, 5.189], ["H", 0.719, 0.4594, 5.189], ["H", 0.3283, 0.7381, 5.21], ["H", 0.6717, 0.2619, 5.21], ["H", 0.1862, 0.0704, 5.929], ["H", 0.8138, 0.9296, 5.929], ["H", 0.1886, 0.0685, 8.41], ["H", 0.8114, 0.9315, 8.41], ["C", 0.0, 0.5, -10.047], ["C", 0.0, 0.5, -8.559], ["C", 0.1772, 0.5384, -7.845], ["C", 0.8228, 0.4616, -7.845], ["C", 0.1782, 0.5381, -6.476], ["C", 0.8218, 0.4619, -6.476], ["C", 0.0, 0.5, -5.745], ["C", 0.0, 0.5, -4.329], ["C", 0.0884, 0.066, -1.189], ["C", 0.9116, 0.934, -1.189], ["C", 0.3942, 0.661, -0.146], ["C", 0.6058, 0.339, -0.146], ["C", 0.1058, 0.161, 0.146], ["C", 0.8942, 0.839, 0.146], ["C", 0.4116, 0.566, 1.189], ["C", 0.5884, 0.434, 1.189], ["C", 0.5, 0.0, 4.329], ["C", 0.5, 0.0, 5.745], ["C", 0.3218, 0.0381, 6.476], ["C", 0.6782, 0.9619, 6.476], ["C", 0.3228, 0.0384, 7.845], ["C", 0.6772, 0.9616, 7.845], ["C", 0.5, 0.0, 8.559], ["C", 0.5, 0.0, 10.047], ["O", 0.0766, 0.3677, -10.55], ["O", 0.9234, 0.6323, -10.55], ["O", 0.2134, 0.1429, -4.627], ["O", 0.7866, 0.8571, -4.627], ["O", 0.1649, 0.5135, -3.632], ["O", 0.8351, 0.4865, -3.632], ["O", 0.0612, 0.1956, -2.191], ["O", 0.9388, 0.8044, -2.191], ["O", 0.3215, 0.5776, -1.122], ["O", 0.6785, 0.4224, -1.122], ["O", 0.4539, 0.8159, -0.212], ["O", 0.5461, 0.1841, -0.212], ["O", 0.0461, 0.3159, 0.212], ["O", 0.9539, 0.6841, 0.212], ["O", 0.1785, 0.0776, 1.122], ["O", 0.8215, 0.9224, 1.122], ["O", 0.4388, 0.6956, 2.191], ["O", 0.5612, 0.3044, 2.191], ["O", 0.3351, 0.0135, 3.632], ["O", 0.6649, 0.9865, 3.632], ["O", 0.2866, 0.6429, 4.627], ["O", 0.7134, 0.3571, 4.627], ["O", 0.4234, 0.8677, 10.55], ["O", 0.5766, 0.1323, 10.55]], "relaxed_in": "r²SCAN+rVV10"}, "bulk_crystal": {"cell": {"a": 6.786, "b": 30.297, "c": 7.394}, "sites": [["Na", "4b", 0, 0.1416, 0.25], ["Y", "4b", 0, 0.6955, 0.25], ["H", "8c", 0.12, 0.1038, 0.5959], ["H", "8c", 0.1082, 0.0985, 0.912], ["H", "8c", 0.1107, 0.3496, 0.3831], ["H", "8c", 0.1846, 0.0515, 0.2426], ["H", "8c", 0.1847, 0.0306, 0.7616], ["H", "8c", 0.2229, 0.2913, 0.2285], ["C", "4b", 0, 0.4152, 0.25], ["C", "4b", 0, 0.4644, 0.25], ["C", "4b", 0, 0.5561, 0.25], ["C", "4b", 0, 0.605, 0.25], ["C", "8c", 0.0917, 0.2865, 0.3121], ["C", "8c", 0.1084, 0.2431, 0.4128], ["C", "8c", 0.178, 0.4875, 0.2563], ["C", "8c", 0.1784, 0.4668, 0.7454], ["O", "8c", 0.0097, 0.1007, 0.5139], ["O", "8c", 0.043, 0.2419, 0.5707], ["O", "8c", 0.0775, 0.3207, 0.443], ["O", "8c", 0.1595, 0.3949, 0.2837], ["O", "8c", 0.1617, 0.3739, 0.7539], ["O", "8c", 0.1831, 0.2104, 0.3316]], "relaxed_in": "r²SCAN+rVV10", "starting_structure": "a measured one from the Crystallography Open Database"}}, "ground_state": {"method": "r²SCAN+rVV10", "program": "dft", "energy_above_hull_meV_per_atom": 133, "magnetic_order": "none"}, "notes_on_the_results": {"notes": ["As the free layer relaxes it breaks or forms bonds (Na–O goes from 2.31 to 3.63 Å), so it's no longer the crystal's layer. So the relaxed layer's figures are unreliable, and none is given as a value. Its structure is given as its runs left it.", "The layer changes its shape when it's freed, with atoms moving by up to 2.9 Å.", "The layer's gap comes out indirect, with its valence top at S and its conduction bottom at a point 0.6 of the way from Γ to X, but by under 0.1 eV, too little for the method to settle.", "In HSE06, by the DFT code, at the same positions and without spin–orbit coupling, the layer's gap is 1.39 eV, direct or nearly so. The crystal's gap in HSE06 is 3.77 eV."]}, "run_times": {"this_property": ["r²SCAN+rVV10 single point, 7 runs (76 atoms): from 20 s (12 k-points, cell with vacuum) to 73 s (12 k-points, spin-polarised, cell with vacuum) on 16 vCPUs (AMD EPYC), summing to 4.4 min.", "r²SCAN+rVV10 relaxation in a fixed cell, 6 runs (76 atoms, 12 k-points, cell with vacuum): from 57 s (9 steps) to 7.7 min (spin-polarised, 41 steps) on 16 vCPUs (AMD EPYC), summing to 19 min.", "r²SCAN+rVV10 single point with band energies, 2 runs (76 atoms, 20 k-points, cell with vacuum): 37 s (bands at 23 k-points) and 82 s (bands at 47 k-points) on 16 vCPUs (AMD EPYC).", "HSE06 single point with band energies (76 atoms, 9 k-points, bands at 2 k-points, cell with vacuum): 68 s on 32 vCPUs (AMD EPYC).", "HSE06 single point with band energies (76 atoms, 9 k-points, bands at 1 k-point): 33 s on 16 vCPUs (AMD EPYC).", "Together these used 7.6 vCPU-hours."]}}